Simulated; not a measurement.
{"formula": "KGdO2", "space_group": "R-3m", "property": "refractive index and optical absorption", "method": {"name": "r²SCAN by independent particles, moved to HSE06's gap, without excitons, local fields, phonons or spin–orbit coupling", "program": "dft", "known_error": "We have no test on magnets, and in our tests on 54 other crystals with direct gaps over 1.2 eV, it missed the refractive index measured below the gap by 3% on average."}, "notes": ["In a magnet one shift for all transitions is crude, and those within an ion's own shell, which colour many such crystals, are missing. r²SCAN misplaces the f levels of Gd, so the transitions from or to them are unreliable.", "The remaining notes are on the crystal's structure and ground state.", "The gap in r²SCAN is typically 20 to 30% too narrow, by our tests.", "r²SCAN can choose the wrong magnetic order, or give one to a crystal that really has none."], "caution": "Some of these results are doubtful; see the notes after them.", "values": {"refractive_index_at_long_wavelengths": 1.84, "electronic_permittivity": 3.39, "refractive_index_at_589_nm": 1.87, "refractive_index_at_589_nm_by_polarisation": {"across c": 1.9, "along c": 1.81}, "birefringence_at_long_wavelengths": 0.083, "birefringence_at_589_nm": 0.09, "abbe_number": 39, "onset_of_direct_absorption_at_1_per_μm_eV": 5.5, "onset_above_band_gap_eV": 0.13, "onset_of_direct_absorption_at_10_per_μm_eV": 5.73, "direct_absorption_at_589_nm_per_μm": 0, "efficiency_of_an_ideal_solar_cell_0.5_μm_thick_by_direct_absorption_percent": 0.0}, "structure": {"cell": {"a": 3.517, "c": 18.623}, "sites": [["K", "3a", 0, 0, 0], ["Gd", "3b", 0, 0, 0.5], ["O", "6c", 0, 0, 0.2296]], "relaxed_in": "r²SCAN", "starting_structure": "a calculated one from the Materials Project"}, "ground_state": {"method": "r²SCAN", "program": "dft", "energy_above_hull_meV_per_atom": 0, "magnetic_order": "antiferromagnetic"}, "notes_on_the_results": {"notes": ["Every transition is moved up by 1.18 eV, which makes the least direct gap 5.42 eV, as in HSE06. The band gap in HSE06 is 5.36 eV, and without phonons nothing is absorbed between the two.", "The transition across r²SCAN's least direct gap is weak: its Kane energy 2|p|²/m is 0.66 eV, as a mean over polarisations (1.0 across c and 0.00 along c). The first transition at that point whose mean Kane energy is 1 eV or more lies 2.04 eV higher.", "Some polarisation reaches 1 per μm at 5.43 eV, and at 5.66 eV all of them do, a spread of 0.23 eV. By axis, it is first reached at 5.46 eV across c and 5.59 eV along c.", "Up to 12 eV, the mean ε₂, smoothed by 0.1 eV, has peaks of 3.1 at 6.8 eV, 3.1 at 8.3 eV and 4.5 at 11.4 eV.", "The order of its spins splits polarisations that the given structure makes alike, so the spread of the onsets is unsure, and the birefringence may owe something to that order.", "The onsets share the error of HSE06's gap. In our tests on crystals other than halides to which it gave 4 to 6 eV, HSE06 missed 14 measured band gaps by 0.4 eV on average, nearly always too narrow, and 28 edges of absorption by as much, either way."]}, "run_times": {"this_property": ["HSE06 single point with band energies (8 atoms, 36 k-points, bands at 4 k-points, spin-polarised): 9 s on 16 vCPUs (Intel Xeon 6975P-C).", "r²SCAN single point with independent-particle optics (8 atoms, 392 k-points, 91 bands, k·p interpolation between the k-points, spin-polarised): 50 s on 16 vCPUs (Intel Xeon).", "r²SCAN single point with independent-particle optics (8 atoms, 392 k-points, 1 k-point for the optics, 40 empty bands, spin-polarised): 35 s on 16 vCPUs (Intel Xeon).", "Together these used 25 vCPU-minutes."]}}